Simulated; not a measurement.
{"series": "Scattering at Ru(0001), under a thin layer or a sheet", "what_changes": "the layer", "about": "These values are gathered from the members' own records, and the series may have further members that aren't given here. A pair of members is compared in the methods that have both. The methods disagree on it if two put it in opposite orders, each by more than any stated margin, and it's otherwise too close to tell if one is within that margin. Signs are counted likewise. A percentage is null where the mean size is within the margin. Agreement between methods doesn't show that they're right.", "quantities": [{"quantity": "drift_lost", "methods_and_checks": ["Plane-wave PAW DFT in the DFT code gave the probabilities with which the face reflects each Bloch state at the Fermi level of a half-infinite crystal into each other one. Boltzmann's equation then gave what that costs a current along the face, with the crystal's own band velocities and one mean free path for all states. Nothing is fitted. Structures were relaxed in r²SCAN (with rVV10 under a sheet), in cells about 1 nm wide, but for steps and ordered layers. A learned potential first relaxed any defects and roughness, and annealed or melted any cover that was laid at random, which may have ordered. All methods share those structures. Faces and their endings were chosen by their geometry, and not by their energies. drift_lost is 0 for a face that keeps every electron's velocity along it, and 1 for a diffuse one, and it passes 1 where electrons are turned back. One minus it is the specularity that gives a thick film the same resistivity under Fuchs' boundary condition on this crystal's own Fermi surface. That isn't the one that the free-electron formula would fit, nor the share that keeps its wavevector. The added resistivity times the thickness is for one such face on a film that is much thicker than the mean free path, and doesn't depend on that path. Both are means over the current's directions in the face, unless one is named. A point defect's cross-section is the rise in drift_lost over the flat bare face's, times the area for each defect. The atoms are frozen. Left out are roughness on scales beyond the cell, any conduction by surface states or by a covering layer itself, collisions while an electron lingers at the face, and a thin film's own quantised bands. This method missed its lab check. The main method differed from 14 measured rises in resistivity of thin single-crystal films, of 6 elemental metals, by a factor of 1.8 on average (all too low), with a guessed roughness or cover and the other face diffuse. In the one magnet it was over fourfold too low. It differed from 12 measured effects of covering or roughening a face by a factor of 2.0 on average, and on differences between one metal's covers did hardly better than predicting none. Nearly all of those measurements are from one laboratory. No compound has a firm check. Earlier calculations of scattering at faces missed too. For adsorbates in eight small cells, a cutoff of 570 eV, a thicker slab and a denser self-consistent mesh each moved drift_lost by at most 1.5%, four times the summed k-points by at most 3% (but one bare face's by 7%), and a deeper and finer relaxation by at most 6%. Cells 1.5 times as wide moved it by at most 3% for four rough faces and by +13% for an oxidised one, and raised four lone adsorbates' cross-sections by 0 to 23%. A smearing of 0.2 eV can itself change a face's reflections. Quantum wave packets, in tight-binding models fitted to DFT, were run on wide unrelaxed films 4 to 10 nm thick, with a lifetime of 15 fs. Their rise over the bulk's resistivity was the following multiple of this model's for the same finite film: 1.07 to 1.4 for rough Cu(111) and Cu(100), 1.4 to 1.6 for rough Rh(111), 1.6 to 2.4 for rough Mo(100), 0.8 to 0.9 for flat Cu(111), 1.2 to 1.3 for flat Rh(111), and 1.6 to 1.9 for flat Mo(100). On flat Cu(100) they gave a rise of 2 to 4%, where this model gives under 0.5%."], "members": [{"member": "flat and bare", "r²SCAN": 0.035, "PBEsol": 0.034, "LAK": 0.035}, {"member": "a sheet of graphene", "note": "To fit this cell, the sheet's lattice was turned by 23.4° from the face's shortest vector, and strained by +0.9%. A real sheet may have another angle and a longer moiré, and scatter otherwise.", "r²SCAN": 0.329, "PBEsol": 0.335, "LAK": 0.319}, {"member": "a sheet of hexagonal BN", "note": "To fit this cell, the sheet's lattice was turned by 23.4° from the face's shortest vector, and strained by -0.9%. A real sheet may have another angle and a longer moiré, and scatter otherwise.", "r²SCAN": 0.038, "PBEsol": 0.037, "LAK": 0.039}, {"member": "a thin quenched layer of Al2O3", "note": "Its two samples' drift_lost differs by 0.14.", "r²SCAN": 0.489, "PBEsol": 0.484, "LAK": 0.496}, {"member": "a thin quenched layer of Co"}, {"member": "a thin quenched layer of RuO2", "r²SCAN": 0.694, "PBEsol": 0.711, "LAK": 0.681}, {"member": "a thin quenched layer of Si3N4", "r²SCAN": 0.797, "PBEsol": 0.794, "LAK": 0.796}, {"member": "a thin quenched layer of SiC", "r²SCAN": 0.613, "PBEsol": 0.615, "LAK": 0.611}, {"member": "a thin quenched layer of SiO2", "r²SCAN": 0.493, "PBEsol": 0.491, "LAK": 0.496}, {"member": "a thin quenched layer of SiO2 with about 4 more O atoms on each nm²", "r²SCAN": 0.63, "PBEsol": 0.635, "LAK": 0.621}, {"member": "a thin quenched layer of SiOCH"}, {"member": "a thin quenched layer of Ta", "note": "So thin a metal can crystallise as it cools, and its scattering then hangs on how its count of atoms fits the cell. Here each sample formed planes, of 13+13 atoms.", "r²SCAN": 0.623, "PBEsol": 0.615, "LAK": 0.635}, {"member": "a thin quenched layer of TaN", "note": "Its two samples' drift_lost differs by 0.07.", "r²SCAN": 0.756, "PBEsol": 0.759, "LAK": 0.752}, {"member": "a thin quenched layer of Ti"}, {"member": "a thin quenched layer of TiN", "note": "So thin a layer of TiN can crystallise as it cools, and its scattering then hangs on how its count of atoms fits the cell. Here one sample formed planes, of 22+22 atoms. Sample 2 of the layer is at least partly crystalline: in its most ordered slice of 16 heavy atoms, the strongest Bragg peak off the normal is 0.99 of the way from that of random places to a lattice's.", "r²SCAN": 0.67, "PBEsol": 0.675, "LAK": 0.669}]}]}